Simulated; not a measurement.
{"formula": "Ba3In2Sn2", "space_group": "Immm", "property": "electric field gradients and quadrupole couplings", "method": {"name": "r²SCAN", "program": "dft", "known_error": "In our tests on 74 crystals, 83 quadrupole couplings of various elements lay typically 10% from the measured ones, and within 25% four times in five, though small ones can be far off."}, "notes": ["The gradients are for atoms at rest. Vzz is the tensor's principal value of largest size. A coupling is the size of eQVzz/h, for the isotope's tabulated quadrupole moment Q (Stone, IAEA, INDC(NDS)-0833, 2021). A site's number counts its element's sites in the structure's order.", "Spin–orbit coupling is left out, which can move the gradients at and beside In and Sn. In our tests it moved some heavy elements' by next to nothing, and Bi's in Bi₂Se₃ by over half."], "caution": "Some of these results are doubtful; see the notes after them.", "values": {"sites": {"Ba1": {"Vzz_1e21_V_per_m2": -4.49, "asymmetry": 0.48, "isotope": "137Ba", "quadrupole_coupling_size_MHz": 25.6, "highest_NQR_line_MHz": 13.3}, "Ba2": {"Vzz_1e21_V_per_m2": -1.41, "asymmetry": 0.51, "isotope": "137Ba", "quadrupole_coupling_size_MHz": 8.06, "highest_NQR_line_MHz": 4.2}, "In": {"Vzz_1e21_V_per_m2": -3.76, "asymmetry": 0.12, "Vzz_axis": "along c (towards a neighbouring In)", "isotope": "115In", "quadrupole_coupling_size_MHz": 70.1, "highest_NQR_line_MHz": 11.7}, "Sn": {"Vzz_1e21_V_per_m2": -10.4, "asymmetry": 0.6}}}, "structure": {"cell": {"a": 4.757, "b": 5.287, "c": 21.412}, "sites": [["Ba", "2a", 0, 0, 0], ["Ba", "4j", 0.5, 0, 0.1832], ["In", "4i", 0, 0, 0.4352], ["Sn", "4j", 0.5, 0, 0.3578]], "relaxed_in": "r²SCAN", "starting_structure": "a calculated one from the Alexandria database"}, "ground_state": {"method": "r²SCAN", "program": "dft", "energy_above_hull_meV_per_atom": 18, "magnetic_order": "none"}, "notes_on_the_results": {"notes": ["By Löwdin's projections, In's p orbital along the axis of Vzz holds 0.74 electrons, and the two across it 0.74 each on average. These counts move charge from anions to cations, so they compare only between sites with like neighbours, and to about 0.03 electron. In our tests an imbalance of under 0.2 electron followed the gradient poorly.", "At Ba1, Ba2 and Sn, a coarser mesh of k-points may change the gradient by up to a quarter, or by 0.04 × 10²¹ V/m² where it is small."]}, "run_times": {"this_property": ["r²SCAN single point with electric field gradients, 2 runs (7 atoms): 12 s (675 k-points) and 21 s (1,600 k-points) on 16 vCPUs (AMD EPYC).", "r²SCAN single point (7 atoms, 392 k-points): 31 s on 4 vCPUs (AMD EPYC).", "Together these used 11 vCPU-minutes."]}}